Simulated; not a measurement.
{"material": "amorphous Si₈₀B₂₀ oxynitride with 80% N", "nominal_atomic_percent": {"B": 8.48, "N": 46.06, "O": 11.52, "Si": 33.94}, "how_its_cells_were_made": "The learned potential PET-MAD-S 1.6 cooled 6 melts of about 99 atoms (starting temperature 3800 to 4300 K) at 110 to 120 K/ps, with its pressure corrected to DFT's, to 45% of their starting temperature, and then to 300 K in a few ps. VASP, in r²SCAN+rVV10 without spin, then relaxed each glass's atoms and volume at 0 K. Springs kept the hot anions from pairing. So fast a quench leaves more disorder than a real glass has, and the composition may really crystallise or unmix.", "caution": "Some of these results are doubtful; see the notes after them.", "cell": "Number 2 of 6. One cell's values scatter about the glass's.", "atoms_in_the_cell": {"B": 9, "N": 45, "O": 12, "Si": 33}, "structure": {"method": "A learned potential's quench, last relaxed in r²SCAN+rVV10 by our DFT code.", "cubic_cell_side_angstrom": 10.236, "positions_angstrom": {"B": [[7.67, 10.22, 10.22], [2.35, 9.49, 2.63], [9.32, 7.51, 6.34], [6.13, 8.68, 2.92], [1.19, 8.88, 6.94], [4.62, 1.74, 9.43], [7.36, 3.34, 4.17], [1.04, 0.1, 1.02], [6.06, 0.09, 9.07]], "N": [[3.73, 4.0, 6.29], [8.92, 3.12, 7.83], [4.22, 9.22, 6.08], [5.4, 2.39, 0.35], [8.62, 6.2, 6.43], [7.53, 0.69, 1.35], [0.96, 2.79, 9.75], [0.24, 1.16, 1.65], [1.35, 9.06, 1.79], [9.91, 5.29, 8.76], [2.33, 8.91, 7.84], [4.73, 0.48, 8.65], [1.91, 4.87, 4.19], [1.8, 0.19, 10.02], [0.3, 7.69, 7.13], [3.22, 10.23, 3.18], [8.82, 8.56, 5.5], [3.57, 4.97, 0.56], [7.1, 4.84, 8.81], [0.95, 9.95, 5.88], [6.38, 9.34, 9.98], [6.4, 2.59, 7.34], [0.02, 3.89, 2.02], [8.1, 7.1, 9.18], [8.54, 3.68, 5.01], [9.0, 0.04, 3.74], [2.64, 2.07, 4.57], [7.61, 2.8, 2.75], [6.25, 9.5, 4.13], [5.72, 6.7, 0.33], [8.8, 1.15, 6.23], [1.69, 6.27, 2.21], [9.5, 7.37, 1.37], [3.65, 7.94, 10.09], [8.52, 3.15, 0.01], [6.01, 3.73, 4.75], [0.89, 7.64, 9.76], [2.72, 2.58, 1.78], [0.86, 2.83, 6.03], [3.48, 2.54, 9.33], [7.32, 0.94, 8.97], [7.79, 5.37, 1.4], [2.53, 1.21, 7.39], [9.51, 6.0, 3.66], [7.4, 7.97, 2.82]], "O": [[5.08, 1.81, 2.86], [5.34, 6.67, 5.35], [5.13, 8.71, 2.04], [4.98, 1.44, 5.55], [4.46, 5.4, 3.25], [6.64, 10.05, 6.64], [3.04, 6.69, 6.35], [8.98, 9.58, 10.07], [7.18, 5.72, 3.99], [4.55, 5.84, 8.34], [3.22, 7.52, 4.01], [2.06, 5.46, 8.15]], "Si": [[2.26, 8.79, 9.52], [9.84, 3.61, 9.17], [6.29, 1.86, 1.76], [8.38, 6.62, 2.44], [7.12, 5.95, 10.14], [3.79, 3.36, 0.57], [3.43, 1.63, 3.09], [3.99, 7.62, 5.46], [7.39, 3.1, 8.77], [9.39, 2.78, 6.24], [2.07, 1.68, 9.01], [4.22, 6.18, 9.93], [2.28, 3.6, 5.25], [0.82, 6.46, 8.37], [0.64, 5.15, 3.04], [7.4, 1.11, 7.25], [5.25, 8.31, 0.47], [3.43, 5.41, 7.28], [3.59, 10.07, 7.48], [2.95, 6.04, 3.35], [8.54, 3.85, 1.53], [0.93, 7.46, 1.34], [7.89, 8.97, 4.11], [8.53, 5.39, 4.93], [9.22, 8.0, 10.05], [9.57, 10.12, 5.38], [8.38, 5.75, 8.1], [8.89, 0.98, 2.33], [1.75, 1.3, 5.9], [5.26, 2.97, 6.11], [5.5, 10.15, 5.47], [5.63, 5.37, 4.38], [1.04, 2.67, 1.28]]}}, "density": {"method": "The volume that VASP's r²SCAN+rVV10 gave after the learned potential's quench.", "known_error": "It was 4% from the measured density (root mean square) in 45 oxide glasses and dense films.", "g_per_cm3": 2.86}, "thermal_conductivity": {"method": "Calculated by the harmonic theory of Allen and Feldman, in r²SCAN+rVV10 without spin, by our plane-wave PAW DFT code. That relaxed the cell's atoms again at its volume, to 0.003 eV/Å, and found its force constants by perturbation theory, at 500 eV and Γ. They were interpolated to 4×4×4 wavevectors, with the long-ranged forces of the Born charges. A mode's diffusivity sums its couplings to the others by the heat flux, and we gave that sum's delta function a Gaussian's standard deviation of 2 meV, which is four spacings of the lower half of the modes. The modes have Bose–Einstein statistics, and the structure is frozen at every temperature. Anharmonicity, the long free paths of sound waves, any electrons' heat and a film's interfaces are left out.", "known_error": "It usually reads low, and it failed its check on films. For about 55 bulk oxide glasses at room temperature, it gave a median 0.8 of the measured value, and 0.65 to 1.1 for eight in ten. About a quarter of those were measured as diffusivities, which we multiplied by our own heat capacities. For 19 oxide and nitride films the median was 0.8 too, but that range was 0.5 to 1.6, and it predicted the changes between one laboratory's films no better than assuming none. In–Zn and In–Ga–Zn oxides read 0.45 to 0.75, and no oxide of Hf or Zr could be checked. Other temperatures are nearly unchecked, and the cold values can be much lower still, as Si₃N₄'s was at 100 K.", "cautions": ["Some of these results are doubtful; see the notes after them."], "at_300_k_w_per_m_k": 1.29, "along_x_y_and_z_at_300_k_w_per_m_k": [1.32, 1.33, 1.21], "by_temperature_w_per_m_k": {"100 K": 0.453, "150 K": 0.743, "200 K": 0.974, "250 K": 1.15, "300 K": 1.29, "400 K": 1.48, "500 K": 1.6, "600 K": 1.67}, "notes_on_the_results": {"cautions": ["In this cell, halving or doubling the Gaussian changes the value at 100 K by 11%."]}}, "dielectric_response": {"method": "Perturbation theory in r²SCAN+rVV10 by our DFT code, on a shifted 2×2×2 mesh, with the ions' part from the harmonic modes at Γ. One soft mode can dominate that part in a cell.", "known_error": "These weren't themselves checked against measurements. In 356 oxide cells both constants were a median 2% above those of a method in VASP, whose static constant erred by about 25% against measured oxides. That one was 1.6 to 1.8 times too high for five of nine films with much La or Zr, and only 0.4 to 0.6 of the four highest measured constants, those of Nb₂O₅, SrTa₂O₆, LaLuO₃ and a bismuth borate.", "electronic_dielectric_constant": 3.75, "static_dielectric_constant": 8.07, "mean_born_charges_e": {"B": 2.11, "N": -2.34, "O": -1.94, "Si": 3.32}}, "notes_on_the_results": {"caution": ["In this cell, as last relaxed in r²SCAN+rVV10 by our DFT code, boron has only two neighbours within 2 Å at 1 of 9 sites. The learned potential's fast quench often leaves such atoms, which a real glass needn't have. In r²SCAN+rVV10, cells with them typically have a harmonic mode at 1,800 to 2,100 cm⁻¹, which cells without them lack."]}, "run_times": ["r²SCAN+rVV10 relaxation, perturbation theory with a field and Allen–Feldman sums in our DFT code (99 atoms): 303 s on 16 vCPUs (AMD EPYC)."]}